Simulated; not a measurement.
{"formula": "Sr2Ge3O8", "space_group": "C2/m", "property": "point defect", "of": {"defect": "interstitial Sr"}, "method": {"name": "r²SCAN supercell at one k-point, searched from several starting structures in PBEsol, relaxed in VASP, given its energies by single points in our DFT code, corrected for its size, and set against HSE06's band edges", "program": "VASP 6.6.1 for the supercells' structures, with our DFT code for their energies, our DFT code for the band edges and the permittivity, and pydefect 0.10.1 for the correction", "known_error": "This sort of defect wasn't checked systematically, but donors' levels deeper than 0.1 eV were 0.4 eV from measured ones on average, and anion vacancies' 0.6 eV; formation energies were 0.5 eV off for Schottky and Frenkel pairs, nearly all in halides, and a like calculation of neutral oxygen vacancies was 0.8 eV off. All those tests but the oxygen vacancies' had VASP's energies for the supercells, and not our DFT code's. The cells weren't relaxed again in our DFT code, which would usually change the energies only slightly."}, "notes": ["Charges from +2 to 0 were calculated, in a supercell of 78 atoms whose images lie 9.9 Å apart. There, at one mean-value k-point, away from Γ, VASP relaxed seven defect structures with PBEsol, and then, with r²SCAN, the best at each charge that the defect held. A relaxation stops, often at its first step in the second functional, once it is predicted to gain under 4 meV more in the first or 8 meV in the second, and that gain is counted. One that runs out of steps may have up to 50 meV left. The size correction (after Kumagai and Oba) uses a static permittivity of 8.1 to 15.4 by axis.", "Only its likeliest places were calculated, so a lower one may have been missed. Only the nearest neighbours are listed, so longer bonds may be left out. HSE06 often makes so wide a gap too narrow, by a few tenths of an eV or, in the widest, by over 2 eV, so levels may lie further from one edge or both than is given, and one just inside the true gap may be missed. The edges' error also passes into the formation energies of charged states, and of those with a shallow or localised carrier.", "The remaining notes are on the crystal's structure and ground state.", "The gap in r²SCAN is typically 20 to 30% too narrow, by our tests."], "caution": "Some of these results are doubtful; see the notes after them.", "structure": {"cell": {"a": 11.768, "b": 5.973, "c": 4.969, "beta": 109.83}, "sites": [["Sr", "4i", 0.2778, 0, 0.8312], ["Ge", "2a", 0, 0, 0], ["Ge", "4h", 0, 0.2639, 0.5], ["O", "4i", 0.0936, 0, 0.3969], ["O", "4i", 0.3983, 0, 0.5256], ["O", "8j", 0.0904, 0.218, 0.8828]], "relaxed_in": "r²SCAN", "starting_structure": "a calculated one from the Alexandria database"}, "values": {"host_band_gap_eV": 4.67, "stable_charges": [2, 1], "further_charges_may_be_stable": true, "transition_levels": [{"charges": "+2/+1", "above_valence_band_eV": null, "below_conduction_band_eV": null}], "formation_energy_with_fermi_level_at_valence_band_top_eV": {"+2": -1.3, "+1": null}, "formation_energy_with_fermi_level_in_mid_gap_eV": 3.36, "growth_for_these_energies": {"favours_the_defect": "most", "chemical_potentials_from_elements_at_0_K_eV": {"Sr": -4.38}, "in_equilibrium_with": ["the phases into which the crystal would decompose, in its place", "elemental Ge", "solid SrGeO₃ from the Materials Project", "solid SrGe₄O₉ from the Materials Project"]}, "opposite_growth": {"chemical_potentials_from_elements_at_0_K_eV": {"Sr": -6.02}, "in_equilibrium_with": ["the phases into which the crystal would decompose, in its place", "O₂ gas at 1000 K and 1 bar", "solid SrGeO₃ from the Materials Project", "solid SrGe₄O₉ from the Materials Project"], "adds_to_formation_energy_eV": 1.64}, "unpaired_electrons": {"+2": 0, "+1": 1}}, "ground_state": {"method": "r²SCAN", "program": "our DFT code", "energy_above_hull_meV_per_atom": 51, "magnetic_order": "none"}, "notes_on_the_results": {"notes": ["Aligned by the mean electrostatic potential, HSE06's valence-band top lies 0.86 eV below r²SCAN's, and its conduction-band bottom 0.32 eV above r²SCAN's, whose gap is 3.49 eV with the supercell's settings. Unless it is said below, a deep level stays put while those edges move, so its depth changes by that edge's shift.", "The formation energies and levels are from single points in our DFT code with r²SCAN, at the same k-point, on the structures that VASP relaxed: the perfect cell's and the defect's at charges of +2, +1 and 0, and also as the trapped electron distorts it. The elements' energies are our DFT code's too, as the chemical potentials are. The structures, the spins, the orbitals that decide which states count, the band masses and the relaxation that follows a capture are VASP's. So are r²SCAN's own gap and band edges above.", "It isn't known whether the defect can turn negative.", "At a charge of +2, it has 6 O at 2.29 to 2.70 Å, and one Sr atom has moved 1.7 Å away from it. At a charge of +1 the defect has the localised electron. 37% of its orbital is on one Ge, with 40% in all on three O nearby. The Ge's 6 bonds to O, of 1.84 to 2.27 Å, change by between −0.06 and +0.67 Å. Another bond of 2.12 Å, between one Ge and one O, lengthens by 0.38 Å.", "These energies put the crystal 51 meV per atom above its competing phases of other formulas, so it is taken as level with them, which narrows the chemical potentials' range or fixes them. From its element at 0 K, whatever else that would form, it costs 4.38 eV less.", "The following capture's numbers are only for information, and aren't settled, since the energy of one of its two charges isn't. At a charge of +1 the defect can capture a hole from the valence-band top, which frees 3.35 eV. The atoms then move, by 8.0 amu^½ Å in mass-weighted distance, and give 1.73 eV to phonons, so the emission peaks at 1.62 eV. Of that relaxation, 0.35 eV is the correction for the cell's size, mostly for the ions' polarisation beyond it. The motion and its forces are only those within the cell. By the forces that set off that motion, the phonons' mean energy is 56 meV, and so the Huang–Rhys factor is 31. That makes the band 0.73 eV wide at half its height in the cold, and 0.82 eV at 300 K. The two states' parabolas cross 0.38 eV up, which is the classical barrier to capture without light. Any error in HSE06's gap passes into these energies.", "These further numbers aren't settled. A state at a charge of 0 isn't counted, since this method can't put a further, loosely held electron on the same footing as the trapped first one. If it is counted, then by r²SCAN's own states, at +2, +1 and 0, without the trapped one, (+1/0) lies 0.20 eV inside the conduction band. A carrier in a wide orbital is counted from its band edge there, and moves with it from r²SCAN to HSE06. The energy of so spread an electron depends on the cell. At its one k-point, the perfect crystal's lowest empty level lies 0.56 eV above the conduction-band bottom.", "At a charge of +1 the electron is loosely trapped. In our tests such ones came out up to 1.1 eV deeper than in HSE06, so that charge's energy and levels aren't settled. Whether a charge more negative than +1 is stable isn't known, since that turns on an energy that this method can't give.", "These numbers aren't settled, and are only for information. With the Fermi level at the valence-band top, the formation energy came out at 2.04 eV at a charge of +1 and 6.67 eV or less at 0. A bound isn't a run's energy, but that of the next charge with a weakly bound carrier added. A localised carrier's energy is from an orbital of the distorted cell without it, and moves with its band edge from r²SCAN to HSE06. Counted from the valence-band top, the runs put the level (+2/+1) at 3.35 eV.", "O₂ is taken as no richer than at 1000 K and 1 bar, and all else is at 0 K. With the Fermi level less than 0.65 eV above the valence-band top its energy is below zero, so it would form until it had pushed the Fermi level back. No growth is in equilibrium with so unstable a crystal. Its own atoms' chemical potentials are on average 0.05 eV higher than those that are used, and one element's may be many times that, which would shift the formation energies, but not the levels."]}, "run_times": {"this_property": ["Our DFT code, r²SCAN single point (13 atoms, 60 k-points): 10 s on 4 vCPUs (Intel Xeon).", "Our DFT code, HSE06 single point with band energies (13 atoms, 32 k-points, bands at 2 k-points): 39 s on 16 vCPUs (Intel Xeon).", "Our DFT code, r²SCAN single point with band energies (13 atoms, 135 k-points, bands at 4 k-points): 15 s on 4 vCPUs (Intel Xeon).", "Our DFT code, r²SCAN DFPT Γ-point phonons, permittivity and Born charges with their ground state (13 atoms, 60 k-points, further k-points of its own for the field's response): 25 s on 16 vCPUs (AMD EPYC).", "pydefect, finite-size charge corrections, 14 runs: 2 to 3 s each on 4 vCPUs, summing to 31 s.", "Our DFT code, r²SCAN single point, 5 runs (1 k-point): from 29 s (78 atoms) to 1.9 min (79 atoms, spin-polarised, charged cell) on 4 vCPUs (Intel Xeon), summing to 5.1 min.", "Our DFT code, r²SCAN single point with band energies (13 atoms, 135 k-points, bands at 16 k-points): 14 s on 4 vCPUs (Intel Xeon).", "Its runs, timed or not, include those on the perfect crystal, and any on an element, but not those behind its hull of competing phases."]}}